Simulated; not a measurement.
{"formula": "Y3Pd4Si4", "space_group": "Immm", "property": "relaxed structure and formation energy", "method": {"name": "r²SCAN", "program": "dft", "known_error": "On alloys and other crystals with few anions or none in our tests, it missed measured formation enthalpies by 0.05 eV per atom and volumes by 1.5% on average. Its competing phases and elements may have used any of our builds. Put on one zero, their energies agreed within 0.13 meV per atom in nine of ten, but about one magnetic run in fifty ended in another state."}, "notes": ["A learned potential took the relaxation's first steps, and DFT finished it. No distortion of lower symmetry was looked for, except any that an order of spins or orbitals brings, so the crystal may be unstable against one.", "The hull is built from a list of measured and predicted phases of these elements, in the same method. Most of those were relaxed by a learned potential and then loosely by DFT, which in a few left the potential's cell as it was.", "In our tests the cohesive energies of 22 transition metals missed by 0.4 eV per atom on average, and a compound carries its elements' errors in proportion.", "The states at the Fermi level are averaged over about 0.1 eV.", "A label such as Y1 counts that element's sites, in the structure's order.", "The formation energy is relative to hcp Y (ferromagnetic in r²SCAN, unlike the real metal; the moments lower that metal by about 40 meV per Y atom), fcc Pd (ferromagnetic in r²SCAN, unlike the real metal; the moments lower that metal by about 10 meV per Pd atom) and diamond Si."], "values": {"formation_energy_eV_per_atom": -0.983, "energy_above_hull_meV_per_atom": 35, "cohesive_energy_eV_per_atom": 5.29, "band_gap_eV": 0.0, "states_at_fermi_level_per_eV_per_atom": 0.56, "unenhanced_sommerfeld_coefficient_mJ_per_K2_per_mol_of_atoms": 1.33, "density_g_per_cm3": 6.82, "volume_Å3_per_atom": 17.81, "magnetic_order": "none", "dimensions_of_bonding": 3, "is_polar": false, "nearest_neighbours_Å": {"Si–Si": 2.52, "Pd–Si": 2.53, "Y–Si": 2.96}, "neighbours": {"Y1": "6 Si (2 at 3.00 and 4 at 3.02 Å) and 8 Pd at 3.46 Å", "Y2": "6 Si at 2.96 Å, 6 Pd (4 at 3.01 and 2 at 3.06 Å) and 1 Y at 3.42 Å", "Pd": "4 Si (2 at 2.53 and 2 at 2.56 Å), 3 Pd (1 at 2.79 and 2 at 2.98 Å) and 5 Y (2 at 3.01, 1 at 3.06 and 2 at 3.46 Å)", "Si1": "1 Si at 2.52 Å, 2 Pd at 2.53 Å and 6 Y (4 at 2.96 and 2 at 3.02 Å)", "Si2": "6 Pd (2 at 2.53 and 4 at 2.56 Å) and 3 Y (2 at 2.96 and 1 at 3.00 Å)"}, "lowest_mixture_of_other_formulas": [{"formula": "YPdSi", "space_group": "Pmmn", "share_of_atoms": 0.545, "formation_energy_eV_per_atom": -1.052, "structure_is_from": "the Materials Project"}, {"formula": "YPd2Si2", "space_group": "I4/mmm", "share_of_atoms": 0.455, "formation_energy_eV_per_atom": -0.976, "structure_is_from": "the Materials Project"}], "energy_above_that_mixture_meV_per_atom": 35}, "structure": {"cell": {"a": 4.13, "b": 6.942, "c": 13.665}, "sites": [["Y", "2a", 0, 0, 0], ["Y", "4j", 0.5, 0, 0.3748], ["Pd", "8l", 0, 0.2992, 0.3245], ["Si", "4h", 0, 0.1818, 0.5], ["Si", "4i", 0, 0, 0.2192]], "relaxed_in": "r²SCAN", "before_relaxation": {"source": "a calculated one from the Alexandria database", "space_group": "Immm", "cell": {"a": 4.141, "b": 6.991, "c": 13.709}, "sites": [["Y", "2a", 0, 0, 0], ["Y", "4j", 0.5, 0, 0.3754], ["Pd", "8l", 0, 0.2992, 0.3252], ["Si", "4h", 0, 0.1821, 0.5], ["Si", "4i", 0, 0, 0.2191]]}}, "notes_on_the_results": {"notes": ["Another structure of this formula, one built by analogy with a form of Ce₃Pd₄Si₄, in space group Immm too but with its atoms arranged differently, lies 15 meV per atom below the crystal. That structure has a formation energy of −0.998 eV per atom and 18.6 Å³ per atom, and is listed with 11 atoms in its primitive cell. On its own mesh of k-points, that structure's gap is zero in r²SCAN.", "No lower state came from starting with parallel spins."]}, "run_times": {"relaxation_and_ground_state": ["The learned potential PET-MAD, first guess at the structure, which DFT may not use (11 atoms): 11 s on 4 vCPUs (AMD EPYC).", "r²SCAN single point, 5 runs (11 atoms): from 12 s (160 k-points, light settings) to 31 s (480 k-points) on 4 vCPUs (Intel Xeon), summing to 1.9 min.", "r²SCAN relaxation (11 atoms, 192 k-points, 5 steps): 6 s on 16 vCPUs (Intel Xeon).", "r²SCAN single point with band energies (11 atoms, 240 k-points, bands at 193 k-points): 8 s on 16 vCPUs (Intel Xeon).", "Together these used 12 vCPU-minutes."]}}